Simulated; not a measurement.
{"formula": "CdIn4P4Se", "space_group": "R3m", "property": "point defect", "of": {"defect": "Sn on In's site", "site": ["In", "3a", 0, 0, 0.7967]}, "method": {"name": "HSE06 supercell at one k-point, with the atoms held where r²SCAN+rVV10 left them after a search in PBEsol, and corrected for its size", "program": "VASP 6.6.1, with our DFT code for the band gap and the permittivities, and pydefect 0.10.1 for the correction"}, "notes": ["Charges from +1 to −1 were calculated, in a supercell of 70 atoms whose images lie 11.1 Å apart. There, at one mean-value k-point, away from Γ, VASP relaxed twelve defect structures with PBEsol, and then, with r²SCAN+rVV10, the best at each charge that the defect held. A relaxation stops, often at its first step in the second functional, once it is predicted to gain under 4 meV more in the first or 8 meV in the second, and that gain is counted. One that runs out of steps may have up to 50 meV left. The size correction (after Kumagai and Oba) uses a static permittivity of 12.1 to 12.2 by axis. Of three sites it is on the one that is lowest at a charge of +1, by 0.17 and 0.39 eV in PBEsol. Its other charges were started only there, and on another site its levels may differ. Of the four sites that In has, only three were calculated.", "Only the nearest neighbours are listed, so longer bonds may be left out.", "A shallow level's depth isn't the hybrid's own, since the model takes its mass and permittivity from the study in r²SCAN."], "caution": "The crystal's structure or ground state is in some doubt; see the notes after the results.", "values": {"host_band_gap_eV": 1.25, "stable_charges": [1, 0], "transition_levels": [{"charges": "+1/0", "above_valence_band_eV": 1.25, "below_conduction_band_eV": 0.0, "kind": "shallow donor"}]}, "structure": {"cell": {"a": 4.178, "c": 51.618}, "sites": [["Cd", "3a", 0, 0, 0], ["In", "3a", 0, 0, 0.1957], ["In", "3a", 0, 0, 0.3977], ["In", "3a", 0, 0, 0.5945], ["In", "3a", 0, 0, 0.7967], ["P", "3a", 0, 0, 0.0484], ["P", "3a", 0, 0, 0.2455], ["P", "3a", 0, 0, 0.4475], ["P", "3a", 0, 0, 0.8464], ["Se", "3a", 0, 0, 0.645]], "relaxed_in": "r²SCAN+rVV10", "starting_structure": "a calculated one, made by putting other elements into a structure from the Materials Project or the Crystallography Open Database and relaxing it with the learned potential PET-OMat"}, "ground_state": {"method": "r²SCAN+rVV10", "program": "our DFT code", "energy_above_hull_meV_per_atom": 11, "magnetic_order": "none"}, "notes_on_the_results": {"notes": ["VASP then ran HSE06 on two of the defect's structures and on the perfect cell, with the atoms held. Those are the states that were stable in r²SCAN or might become so, and the hybrid hasn't tested any other charge. The valence-band top is the perfect cell's highest level, moved by r²SCAN's step from its k-point to the true top, and the gap of 1.2 eV is HSE06's by our DFT code.", "As the Fermi level rises through the gap, the defect's charge goes from +1 to 0. (+1/0) is shallow: no deeper state of its electron was found, and a hydrogen-like model with a calculated band mass of 0.098 free-electron masses binds it by under 0.01 eV. No negative state was found to be stable in the gap.", "Counting from the valence-band top, the study from r²SCAN+rVV10's energies, in the same gap, has (+1/0) shallow, under 0.01 eV from the conduction-band bottom by a hydrogen-like model.", "At a charge of +1, it has 4 P at 2.53 Å, where In had 4 P at 2.55 Å.", "The remaining notes are on the crystal's structure and ground state.", "At its size, the gap in r²SCAN+rVV10 is typically 20 to 40% too narrow, by our tests, and can be under half the real one."], "on_the_method": {"known_error": "Twenty donors' levels were 0.13 eV from measured ones on average, but the eight deeper than 0.1 eV were 0.3 off and the worst 1.2."}}, "run_times": {"this_property": ["Our DFT code, r²SCAN single point, 2 runs (10 atoms): 10 s (49 k-points) and 15 s (196 k-points) on 4 vCPUs.", "Our DFT code, r²SCAN single point with band energies, 2 runs (10 atoms, 121 k-points): 14 s (bands at 3 k-points) and 24 s (bands at 72 k-points) on 4 vCPUs (AMD EPYC).", "Our DFT code, HSE06 single point with band energies (10 atoms, 100 k-points, bands at 1 k-point): 2.1 min on 16 vCPUs (AMD EPYC).", "Our DFT code, r²SCAN single point with band energies (10 atoms, 100 k-points, bands at 4 k-points): 13 s on 4 vCPUs (AMD EPYC).", "Our DFT code, r²SCAN DFPT Γ-point phonons, permittivity and Born charges with their ground state (10 atoms, 121 k-points, 484-point k-mesh for the density and further k-points of its own for the field's response): 2.1 min on 16 vCPUs (AMD EPYC).", "pydefect, finite-size charge corrections, 16 runs: 2 to 4 s each on 4 vCPUs (AMD EPYC), summing to 49 s.", "Its runs, timed or not, include those on the perfect crystal, and the semilocal search for the defect's structures."]}}